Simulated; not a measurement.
{"formula": "C17H17NO3", "space_group": "P2_1/m", "property": "spin–orbit splittings at the band edges", "method": {"name": "r²SCAN with spin–orbit coupling", "program": "dft", "known_error": "In our tests on 11 semiconductors with no atom heavier than tellurium, r²SCAN's split-off energies were typically 5% under the measured ones (in Carrier and Wei, arXiv:cond-mat/0403409), while its gaps are usually too narrow, and its spin splittings have had only one test against measurement (Sakano et al., arXiv:1205.3005)."}, "notes": ["The bands, and so the gap, were made self-consistent with spin–orbit coupling, with no atom moved.", "The crystal has an inversion, which with time reversal keeps every level twofold, so no band's spins are split.", "Coordinates of k are in the reciprocal axes of the conventional cell.", "The remaining notes are on the crystal's structure and ground state.", "In a crystal of molecules, the gap in r²SCAN+rVV10 was typically 35 to 45% narrower than by G₀W₀ in our tests."], "structure": {"cell": {"a": 8.825, "b": 6.866, "c": 11.621, "beta": 110.54}, "sites": [["C", "2e", 0.0112, 0.25, 0.0801], ["C", "2e", 0.0324, 0.25, 0.8701], ["C", "2e", 0.3982, 0.25, 0.4632], ["C", "2e", 0.419, 0.25, 0.3493], ["C", "2e", 0.4339, 0.25, 0.1079], ["C", "2e", 0.5345, 0.25, 0.5696], ["C", "2e", 0.5718, 0.25, 0.3391], ["C", "2e", 0.5949, 0.25, 0.2149], ["C", "2e", 0.6898, 0.25, 0.5608], ["C", "2e", 0.705, 0.25, 0.7591], ["C", "2e", 0.7084, 0.25, 0.4471], ["C", "2e", 0.766, 0.25, 0.8861], ["C", "2e", 0.8012, 0.25, 0.686], ["C", "2e", 0.9343, 0.25, 0.9429], ["C", "2e", 0.969, 0.25, 0.7429], ["C", "4f", 0.3097, 0.5675, 0.7949], ["H", "2e", 0.0473, 0.25, 0.689], ["H", "2e", 0.1625, 0.25, 0.9159], ["H", "2e", 0.31, 0.25, 0.269], ["H", "2e", 0.4566, 0.25, 0.0213], ["H", "2e", 0.6866, 0.25, 0.9392], ["H", "2e", 0.8293, 0.25, 0.4427], ["H", "2e", 0.9222, 0.25, 0.1253], ["H", "4f", 0.0876, 0.1218, 0.112], ["H", "4f", 0.188, 0.5677, 0.726], ["H", "4f", 0.2976, 0.5626, 0.8854], ["H", "4f", 0.3617, 0.1209, 0.1087], ["H", "4f", 0.3708, 0.0649, 0.7827], ["O", "2e", 0.1209, 0.25, 0.3683], ["O", "2e", 0.2204, 0.25, 0.5674], ["O", "2e", 0.5423, 0.25, 0.6885], ["N", "2e", 0.2354, 0.25, 0.4662]], "relaxed_in": "r²SCAN+rVV10", "starting_structure": "a measured one from the Crystallography Open Database"}, "values": {"r²SCAN_gap_without_the_coupling_eV": 2.17, "r²SCAN_gap_with_the_coupling_eV": 2.17, "valence_top_at": "zone-boundary point k = (0.5, 0, 0)", "conduction_bottom_at": "zone-boundary point k = (0.5, 0, 0)", "valence_spin_splitting_meV": 0, "valence_spin_splitting_coefficient_α_eV_Å": 0, "conduction_spin_splitting_meV": 0, "conduction_spin_splitting_coefficient_α_eV_Å": 0}, "ground_state": {"method": "r²SCAN+rVV10", "program": "dft", "energy_above_hull_meV_per_atom": 240, "magnetic_order": "none"}, "notes_on_the_results": {"notes": ["Without the coupling, neither edge is a threefold level that lies clear of the other bands, so no split-off energy is given.", "The remaining notes are on the crystal's structure and ground state.", "Its volume ends 7% smaller than in the measured structure from which it began. The calculation leaves out thermal and zero-point expansion.", "The crystal's relaxation began in space group P2_1 with 76 atoms in the primitive cell, and ended within 0.03 Å of the higher symmetry of space group P2_1/m."]}, "run_times": {"this_property": ["r²SCAN single point, 2 runs (76 atoms): 17 s (18 k-points) and 35 s (72 k-points) on 16 vCPUs.", "r²SCAN single point with band energies, 3 runs (76 atoms, 18 k-points): from 20 s (bands at 39 k-points) to 56 s (bands at 26 k-points) on 16 vCPUs, summing to 2.0 min.", "r²SCAN+SOC single point with band energies (76 atoms, 18 k-points, with a search for the band edges over many further k-points): 49 s on 16 vCPUs (AMD EPYC).", "Together these used 59 vCPU-minutes."]}}